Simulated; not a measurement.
{"formula": "AuSn", "space_group": "Pnma", "property": "relaxed structure and formation energy", "method": {"name": "r²SCAN", "program": "dft", "known_error": "On alloys and other crystals with few anions or none in our tests, it missed measured formation enthalpies by 0.05 eV per atom and volumes by 1.5% on average. Its competing phases and elements may have used one too. Put on one zero, their energies agreed within 0.13 meV per atom in nine of ten, but about one magnetic run in fifty ended in another state."}, "notes": ["A learned potential took the relaxation's first steps, and DFT finished it. No distortion of lower symmetry was looked for, except any that an order of spins or orbitals brings, so the crystal may be unstable against one.", "The values with spin–orbit coupling rest on a further run, with no atom moved. All the others leave it out.", "The hull is built from a list of measured and predicted phases of these elements, in the same method. Most of those were relaxed by a learned potential and then loosely by DFT, which in a few left the potential's cell as it was.", "In our tests the cohesive energies of 22 transition metals missed by 0.4 eV per atom on average, and a compound carries its elements' errors in proportion.", "The states at the Fermi level are averaged over about 0.1 eV.", "The formation energy is relative to fcc Au and grey Sn.", "r²SCAN puts grey tin, the reference for Sn, about 0.1 eV per atom too far below white tin, the metal (against the real difference in Mehl et al., arXiv:2010.07168). So a metal's formation energy can be about 0.1 eV too high for each Sn atom, as our fit to measured intermetallics also finds, with a wide scatter. That changes its energy above the hull only where elemental Sn is a competing phase."], "caution": "Some of these results are doubtful; see the notes after them.", "values": {"formation_energy_eV_per_atom": -0.098, "energy_above_hull_meV_per_atom": 32, "cohesive_energy_eV_per_atom": 3.44, "band_gap_eV": 0.0, "states_at_fermi_level_per_eV_per_atom": 0.44, "unenhanced_sommerfeld_coefficient_mJ_per_K2_per_mol_of_atoms": 1.03, "density_g_per_cm3": 11.92, "volume_Å3_per_atom": 21.99, "magnetic_order": "none", "formation_energy_with_spin_orbit_eV_per_atom": -0.098, "band_gap_with_spin_orbit_eV": 0.0, "states_at_fermi_level_with_spin_orbit_per_eV_per_atom": 0.43, "dimensions_of_bonding": 3, "is_polar": false, "nearest_neighbours_Å": {"Au–Sn": 2.82}, "neighbours": {"Au": "6 Sn at 2.82 to 2.94 Å and 2 Au at 3.03 Å", "Sn": "6 Au at 2.82 to 2.94 Å"}, "shortest_distances_of_other_pairs_Å": {"Sn–Sn": 3.64}, "lowest_mixture_of_other_formulas": [{"formula": "Au2Sn3", "space_group": "Pnma", "share_of_atoms": 0.625, "formation_energy_eV_per_atom": -0.115, "structure_is_from": "our own calculations"}, {"formula": "Au2Sn", "space_group": "Pnma", "share_of_atoms": 0.375, "formation_energy_eV_per_atom": -0.068, "structure_is_from": "Alexandria"}], "energy_above_that_mixture_meV_per_atom": -1}, "measured": ["Measured on AuSn (B8_1, P63/mmc): band gap 0 eV (a metal, no gap).", "Measured on AuSn (NiAs type, P63/mmc): density 11.6 g/cm³.", "Measured on AuSn (δ, NiAs type, P63/mmc): density 11.74 g/cm³.", "Measured on AuSn (hexagonal, P63/mmc): formation enthalpy -30.5 kJ/mol, or -0.158 eV/atom (298 K).", "Measured on AuSn (P63/mmc): formation enthalpy -30.5 kJ/mol, or -0.158 eV per atom (at 273 K, by metal solution calorimetry).", "Measured on AuSn (hexagonal, P63/mmc): formation enthalpy -30.5 kJ/mol (298 K).", "Measured on SnAu (P63/mmc): volume 22.35 Å³/atom (diffraction)."], "structure": {"cell": {"a": 8.609, "b": 3.639, "c": 5.614}, "sites": [["Au", "4c", 0.0908, 0.25, 0.1654], ["Sn", "4c", 0.1516, 0.25, 0.6585]], "relaxed_in": "r²SCAN", "before_relaxation": {"source": "a calculated one from the Alexandria database", "space_group": "Pnma", "cell": {"a": 8.877, "b": 3.518, "c": 5.753}, "sites": [["Au", "4c", 0.0881, 0.25, 0.1626], ["Sn", "4c", 0.1529, 0.25, 0.6509]]}}, "notes_on_the_results": {"notes": ["The crystal lies 32 meV per atom above another structure of this formula, a measured one (COD 1510301) in space group P6_3/mmc. That structure has a formation energy of −0.130 eV per atom and 23.0 Å³ per atom, and is listed with 4 atoms in its primitive cell. On its own mesh of k-points, that structure's gap is zero in r²SCAN.", "No lower state came from starting with parallel spins."]}, "run_times": {"relaxation_and_ground_state": ["The learned potential PET-MAD, first guess at the structure, which DFT may not use (8 atoms): 19 s on 4 vCPUs (AMD EPYC).", "r²SCAN single point, 5 runs (8 atoms): from 8 s (48 k-points, spin-polarised) to 20 s (480 k-points) on 4 vCPUs (AMD EPYC), summing to 65 s.", "r²SCAN relaxation, 2 runs (8 atoms): 11 s (480 k-points, 5 steps) and 12 s (210 k-points, 6 steps) on 16 vCPUs (AMD EPYC).", "r²SCAN single point with band energies (8 atoms, 240 k-points, bands at 240 k-points): 11 s on 16 vCPUs (AMD EPYC).", "r²SCAN single point with density of states (8 atoms, 96 k-points, 768-point k-mesh for the density of states): 16 s on 4 vCPUs (AMD EPYC).", "r²SCAN+SOC single point with density of states (8 atoms, 96 k-points, 768-point k-mesh for the density of states): 19 s on 16 vCPUs (AMD EPYC).", "Together these used 21 vCPU-minutes."]}}